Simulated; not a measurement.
{"formula": "Cu2InGaTe2Se2", "space_group": "C2", "property": "Pockels effect", "method": {"name": "r²SCAN perturbation theory for χ⁽²⁾, the Raman tensors and the Born charges, and r²SCAN+rVV10 finite displacements for the vibrations at Γ, in a clamped cell at 0 K and at low optical frequency", "program": "The DFT code, with our own scripts for combining those by Veithen, Gonze and Ghosez's formula", "known_error": "The error of these figures isn't known, since our tests against measurement counted no such run."}, "notes": ["Copper's filled 3d levels lie too high in r²SCAN, which often makes the gap far too narrow, so the electrons' response may be several times too large.", "The values leave out spin–orbit coupling.", "The remaining notes are on the crystal's structure and ground state.", "r²SCAN+rVV10 puts Cu's and Ag's filled d levels too high, so such a compound's gap is typically 0.6 to 1.1 eV too narrow, and can close.", "With spin–orbit coupling a gap in r²SCAN+rVV10 is usually too narrow, so it needn't be nearer the real one than the gap without."], "caution": "Some of these results are doubtful; see the notes after them.", "values": {"largest_r_pm_per_V": null, "largest_n3r_pm_per_V": null, "largest_n3r_over_the_permittivity_along_the_field_pm_per_V": null}, "structure": {"cell": {"a": 8.336, "b": 11.744, "c": 5.893, "beta": 134.89}, "sites": [["Cu", "2a", 0, 0, 0], ["Cu", "2b", 0, 0.2748, 0.5], ["In", "2a", 0, 0.5055, 0], ["Ga", "2b", 0, 0.769, 0.5], ["Te", "4c", 0.2236, 0.1433, 0.9858], ["Se", "4c", 0.2354, 0.8826, 0.4725]], "relaxed_in": "r²SCAN+rVV10", "starting_structure": "a calculated one from the Materials Project"}, "ground_state": {"method": "r²SCAN+rVV10", "program": "dft", "energy_above_hull_meV_per_atom": 34, "magnetic_order": "none"}, "notes_on_the_results": {"notes": ["This run failed a check, so its figures are only in these notes, as calculated, and aren't given as values. In r²SCAN+rVV10 the least direct gap is only 0.35 eV, under our limit of 0.7 eV, below which a response of third order depends strongly on the gap, and may not be converged.", "The electrons' response keeps r²SCAN's own gap, which is about 0.4 eV on its k-mesh, though a mesh can miss the band edges. The cell is clamped, as above its acoustic resonances, so the part that a piezoelectric strain adds is left out.", "r in pm/V, with its electrons' and its ions' parts in brackets, and x along a, y along b and z normal to both: r₄₃ = +6.62 (+6.49, +0.13), r₃₂ = +6.58 (+6.34, +0.24), r₆₁ = −3.02 (−2.27, −0.75), r₁₂ = −1.62 (−2.20, +0.58), r₄₁ = +1.47 (+1.60, −0.13), r₅₂ = +1.30 (+1.45, −0.15), and the other independent entries are smaller.", "The largest coefficient for any polarisation of the light and direction of the field is 8.01 pm/V, for light polarised at θ = 37° from z and φ = 80° from x, and a field at θ = 37° from z and φ = 78° from x. The clamped permittivity along that field is 13.6.", "Of that coefficient, taken as positive, the electrons give +7.79 pm/V and the ions +0.22. The ions' largest parts come from the vibrations at 204 cm⁻¹ (−0.47 pm/V, with its kinetic energy 57% on Se, 18% on In and 15% on Te), 159 cm⁻¹ (+0.42 pm/V, with 34% on Cu, 29% on Se, 16% on Te and 15% on In) and 164 cm⁻¹ (−0.34 pm/V, with 48% on Te, 28% on Se and 16% on Cu).", "The electrons' refractive index n at low frequency is 3.324 for light polarised along b; 3.346 at θ = 24° from z and φ = 180° from x; 3.406 at θ = 66° from z and φ = 0° from x (x lies along a, and z is normal to a and b). A field E changes the refractive index n by −n³rE/2.", "The product n³r reaches 301 pm/V, for about the same light and field as r.", "The ratio of n³r to the clamped permittivity along the field reaches 22.2 pm/V, for about the same light and field as r."]}, "run_times": {"this_property": ["r²SCAN DFPT Raman tensors and χ⁽²⁾ with their ground state (8 atoms, 4×4×4 k-mesh, 490-point k-mesh for the density and further k-points of its own for the field's response): 33 min on 16 vCPUs (AMD EPYC).", "r²SCAN+rVV10 finite-difference Γ-point phonons with their ground state (8 atoms, 200 k-points): 3.0 min on 16 vCPUs (AMD EPYC).", "r²SCAN DFPT permittivity and Born charges with their ground state (8 atoms, 200 k-points, further k-points of its own for the field's response): 14 s on one H100 GPU.", "Together these used 9.5 vCPU-hours and 14 s of an H100."]}}